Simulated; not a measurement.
{"formula": "Mg2Co2Si", "space_group": "P4/mbm", "property": "magnetic ordering temperature, exchange couplings and magnons", "method": {"name": "r²SCAN linear response, with a classical Monte Carlo", "program": "The DFT code and UppASD 6.0.2"}, "notes": ["The spins are turned slightly, with all the electrons free to relax, and the energy is mapped on E = −Σ J e·e over pairs of unit vectors, so a positive J favours parallel spins.", "The model leaves out anisotropy, which can hold a collinear order against a small gain.", "The Curie–Weiss temperature is much rougher than an ordering temperature, and can have the wrong sign where couplings compete.", "A coupling's neighbours are the number of such pairs that an atom of its first site has, on average.", "The remaining notes are on the crystal's structure and ground state.", "r²SCAN puts the magnetic metals Cr, Fe and Co too low in energy beside many of their compounds, so one that has been made can seem unstable, most of all where that element is among its competing phases.", "r²SCAN can give a metal moments that are too large, or that the real one lacks, and can choose the wrong order."], "caution": "Some of these results are doubtful; see the notes after them.", "values": {"neel_temperature_K": null, "mean_field_temperature_K": null, "curie_weiss_temperature_K": 713, "model_keeps_the_order": false, "magnon_bandwidth_meV": null, "mean_spins_with_what_they_induce_μB": {"Co": 0.99}, "chief_couplings": [{"pair": "Co–Co", "distance_Å": 2.25, "neighbours": 1, "spins": "parallel", "J_meV": 125.3}, {"pair": "Co–Co", "distance_Å": 3.17, "neighbours": 4, "spins": "opposed", "J_meV": 4.8}, {"pair": "Co–Co", "distance_Å": 4.26, "neighbours": 2, "spins": "opposed", "J_meV": -5.8}, {"pair": "Co–Co", "distance_Å": 4.49, "neighbours": 2, "spins": "parallel", "J_meV": 12.1}, {"pair": "Co–Co", "distance_Å": 4.82, "neighbours": 2, "spins": "opposed", "J_meV": 4.6}, {"pair": "Co–Co", "distance_Å": 5.31, "neighbours": 8, "spins": "parallel", "J_meV": 2.2}, {"pair": "Co–Co", "distance_Å": 5.93, "neighbours": 1, "spins": "parallel", "J_meV": 9.9}]}, "structure": {"cell": {"a": 5.79, "c": 4.258}, "sites": [["Mg", "4g", 0.1708, 0.6708, 0], ["Co", "4h", 0.3624, 0.8624, 0.5], ["Si", "2b", 0, 0, 0.5]], "relaxed_in": "r²SCAN", "starting_structure": "a calculated one from the Alexandria database"}, "ground_state": {"method": "r²SCAN", "program": "dft", "energy_above_hull_meV_per_atom": 101, "magnetic_order": "antiferromagnetic"}, "notes_on_the_results": {"notes": ["The state that began with all its spins parallel has moments of quite other sizes, and lies 15 meV per spin above this order in r²SCAN, which is far more than in the model. So its spins don't follow the model, and none of these values can be relied on.", "In this calculation it is a metal.", "All of one atom's couplings add up to: Co +153 meV. In such a sum each counts as positive where it favours this order. The model fades them out between 12 and 24 Å, and each sum is of the faded ones, though the chief couplings are given whole. In the model, parallel spins lie 15 meV per spin below this order, with the structure held.", "Cooled in UppASD, the model ends in another collinear order, 17 meV per spin below this order. That gain is 18.4% of the cooled state's energy. In that state the Co–Co pairs at 3.17 Å that are opposed in this order have a mean cosine of +1.00, and the Co–Co pairs at 5.31 Å that are parallel in this order have a mean cosine of −1.00.", "In a classical Monte Carlo (UppASD) the cooled state orders at 346 K, against 727 K in mean field. Since that state isn't the collinear order that was calculated, neither of its temperatures is given as a value. Couplings from small turns may not hold so far from the calculated order, so they suggest only that turning some spins would lower it. Moments this small change their size as they turn, which the model leaves out, so the temperatures may be wrong by a factor of two or more.", "The response is on a k-mesh of 432 points, with a smearing of 0.1 eV.", "A metal's distant couplings converge slowly. In our test on 142 metals of up to 16 atoms, by the force theorem, a k-mesh 1.5 times as fine, with the couplings faded out by 36 Å, changed the mean-field temperature by a median 1%. It changed those stiffnesses and magnon speeds that we would give as values by a median 3%, and one in ten by over 14%, and it reversed the order's stability against small turns in 9 of the metals."]}, "run_times": {"this_property": ["r²SCAN single point (20 atoms, 64 k-points, spin-polarised, light settings): 25 s on 4 vCPUs (Intel Xeon).", "r²SCAN single point with exchange couplings (20 atoms, 432 k-points, spin-polarised): 13 min on 16 vCPUs (Intel Xeon).", "UppASD, classical Heisenberg Monte Carlo temperature scan with the model's ground state (8 spins and 6,464 couplings per cell, supercells of some thousands of spins): 6.3 min on 4 vCPUs (AMD EPYC).", "Together these used 3.9 vCPU-hours."]}}